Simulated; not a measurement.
{"formula": "Ag2GeS3", "space_group": "P2_1/c", "property": "relaxed structure and formation energy", "method": {"name": "r²SCAN", "program": "dft", "known_error": "On compounds other than oxides and halides in our tests, it missed measured formation enthalpies by 0.06 eV per atom and volumes by 1.6% on average. Its competing phases and elements may have used any of our builds. Put on one zero, their energies agreed within 0.13 meV per atom in nine of ten, but about one magnetic run in fifty ended in another state."}, "notes": ["A learned potential took the relaxation's first steps, and DFT finished it. No distortion of lower symmetry was looked for, except any that an order of spins or orbitals brings, so the crystal may be unstable against one.", "The hull is built from a list of measured and predicted phases of these elements, in the same method. Most of those were relaxed by a learned potential and then loosely by DFT, which in a few left the potential's cell as it was.", "In our tests the cohesive energies of 22 transition metals missed by 0.4 eV per atom on average, and a compound carries its elements' errors in proportion.", "A label such as Ag1 counts that element's sites, in the structure's order.", "The formation energy is relative to fcc Ag, diamond Ge and orthorhombic S₈.", "r²SCAN puts Cu's and Ag's filled d levels too high, so such a compound's gap is typically 0.6 to 1.1 eV too narrow, and can close."], "values": {"formation_energy_eV_per_atom": -0.29, "energy_above_hull_meV_per_atom": 11, "cohesive_energy_eV_per_atom": 3.37, "band_gap_eV": 1.34, "gap_is_direct": false, "least_direct_gap_eV": 1.53, "density_g_per_cm3": 4.78, "volume_Å3_per_atom": 22.24, "magnetic_order": "none", "dimensions_of_bonding": 3, "is_polar": false, "nearest_neighbours_Å": {"Ge–S": 2.18, "Ag–S": 2.51}, "neighbours": {"Ag1": "4 S (1 at 2.51, 2 at 2.54 and 1 at 3.00 Å) and 2 Ag at 3.05 and 3.11 Å [AgS₄, with angles of 93 to 124°]", "Ag2": "4 S at 2.58 to 2.71 Å and 2 Ag at 3.05 and 3.11 Å [AgS₄, with angles of 97 to 131°]", "Ge": "4 S (1 at 2.18, 1 at 2.19 and 2 at 2.28 Å) [GeS₄ tetrahedron, angles 96 to 117°]", "S1": "1 Ge at 2.19 Å and 4 Ag at 2.54 to 3.00 Å", "S2": "2 Ge at 2.28 Å and 1 Ag at 2.51 Å", "S3": "1 Ge at 2.18 Å and 3 Ag (1 at 2.54, 1 at 2.58 and 1 at 2.63 Å)"}, "shortest_distances_of_other_pairs_Å": {"Ge–Ge": 3.06, "Ag–Ge": 3.65}, "lowest_mixture_of_other_formulas": [{"formula": "Ag10Ge3S11", "space_group": "P-1", "share_of_atoms": 0.8, "formation_energy_eV_per_atom": -0.268, "structure_is_by_analogy": true}, {"formula": "GeS2", "space_group": "P2_1/c", "share_of_atoms": 0.2, "formation_energy_eV_per_atom": -0.402, "structure_is_from": "the Materials Project"}], "energy_above_that_mixture_meV_per_atom": 6}, "measured": ["Measured on Ag2GeS3 (Cmc21): band gap 2.04 eV (powder, UV-vis diffuse reflectance).", "Measured on Ag2GeS3 (Cmc21): band gap 1.98 eV (optical absorption edge).", "Measured on Ag2GeS3 (orthorhombic, Cmc21): density 4.828 g/cm³ (calculated from lattice parameters, X-ray).", "Measured on Ag2GeS3 (orthorhombic, Cmc21): density 4.82 g/cm³ (experimental).", "Measured on Ag2GeS3 (Cmc21): formation enthalpy -198 kJ/mol (298 K, EMF).", "Measured on Ag2GeS3 (Cmc21): formation enthalpy -0.342 eV/atom (298 K, EMF).", "Measured on Ag2GeS3 (Cmc21): optical gap 2.04 eV (extrapolated as for an indirect gap, at an unstated temperature, by diffuse reflectance, on a polycrystalline sample).", "Measured on Ag2GeS3 (Cmc21): smallest direct gap 2.13 eV (powder, UV-vis diffuse reflectance).", "Measured on Ag2GeS3 (Cmc21): volume 22.06 Å³/atom (diffraction)."], "structure": {"cell": {"a": 6.706, "b": 6.72, "c": 13.429, "beta": 118.11}, "sites": [["Ag", "4e", 0.0181, 0.1202, 0.3851], ["Ag", "4e", 0.2638, 0.5262, 0.7518], ["Ge", "4e", 0.3361, 0.6601, 0.4976], ["S", "4e", 0.0454, 0.7429, 0.8408], ["S", "4e", 0.3453, 0.1762, 0.0226], ["S", "4e", 0.3818, 0.6957, 0.1525]], "relaxed_in": "r²SCAN", "before_relaxation": {"source": "a guess, made by putting other elements into another crystal's structure, and relaxing or resizing it with learned potentials", "space_group": "P2_1/c", "cell": {"a": 6.736, "b": 6.727, "c": 13.518, "beta": 118.57}, "sites": [["Ag", "4e", 0.013, 0.1302, 0.3694], ["Ag", "4e", 0.2686, 0.5146, 0.746], ["Ge", "4e", 0.3354, 0.6591, 0.4969], ["S", "4e", 0.0445, 0.7392, 0.8408], ["S", "4e", 0.3418, 0.1786, 0.0186], ["S", "4e", 0.3775, 0.6999, 0.1515]]}}, "notes_on_the_results": {"notes": ["Through its 4 S, Ag1 shares edges with 2 Ag, and corners with 4 Ag (Ag–S–Ag 123 to 132°) and 5 Ge. Through its 4 S, Ag2 shares edges with 2 Ag, and corners with 6 Ag (Ag–S–Ag 126 to 132°) and 4 Ge. Through its 4 S, Ge shares an edge with 1 Ge, and corners with 9 Ag.", "The crystal lies 11 meV per atom above another structure of this formula, one from our own calculations in space group Cc. That structure has a formation energy of −0.301 eV per atom and 21.8 Å³ per atom, and is listed with 12 atoms in its primitive cell. On its own mesh of k-points, that structure's gap is 1.4 eV in r²SCAN.", "Another structure of this formula, one from the Materials Project in space group Cmc2_1, lies 6 meV per atom below the crystal.", "No moments survive from a start with parallel spins.", "The band gap is indirect, from a point near k = (0.43, 0.43, −0.43) to Γ. The least direct gap lies at Γ. Here k is in the reciprocal axes of the conventional cell."]}, "run_times": {"relaxation_and_ground_state": ["The learned potential PET-MAD, first guess at the structure, which DFT may not use (24 atoms): 16 s on 4 vCPUs (AMD EPYC).", "r²SCAN single point (24 atoms, 18 k-points, spin-polarised): 26 s on 4 vCPUs (AMD EPYC).", "r²SCAN single point (24 atoms, 72 k-points): 13 s on 16 vCPUs (AMD EPYC).", "r²SCAN relaxation (24 atoms, 18 k-points, 7 steps): 15 s on 16 vCPUs (AMD EPYC).", "r²SCAN single point with band energies, 2 runs (24 atoms, 18 k-points): 11 s (bands at 27 k-points) and 19 s (bands at 63 k-points) on 16 vCPUs (AMD EPYC).", "Together these used 18 vCPU-minutes."]}}